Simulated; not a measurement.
{"formula": "OsTc2O8", "space_group": "P-3m1", "property": "Bader charges", "method": {"name": "r²SCAN+rVV10, with Bader's analysis of the density", "program": "our DFT code", "known_error": "In our tests on over 100 crystals, our DFT code's and VASP's mean charges of an element differed by 0.01 e in the median, and by about 0.3 e at most, in perchlorates, where our DFT code's match a calculation with all the electrons."}, "notes": ["Sites are numbered by element in the order of the structure's list, and are given only where an element's atoms differ by 0.05 e or more.", "A Bader charge is not an oxidation state: in a salt it's usually smaller, and in an alloy it also counts how the atoms share the space.", "Our own script averages the atoms' charges, and gives any maximum of the density on a bond between two like atoms of a non-metal or metalloid to those atoms.", "The values leave out spin–orbit coupling."], "caution": "The crystal's structure or ground state is in some doubt; see the notes after the results.", "values": {"mean_charges_e": {"Os": 2.12, "Tc": 2.48, "O": -0.88}, "charges_of_unlike_sites_e": {"O1": -0.79, "O2": -0.91}, "mean_basin_volumes_Å3": {"Os": 12.0, "Tc": 11.5, "O": 14.9}}, "structure": {"cell": {"a": 5.671, "c": 5.562}, "sites": [["Os", "1a", 0, 0, 0], ["Tc", "2d", "1/3", "2/3", 0.299], ["O", "2d", "1/3", "2/3", 0.6053], ["O", "6i", 0.1639, 0.8361, 0.1976]], "relaxed_in": "r²SCAN+rVV10", "starting_structure": "a calculated one from the Alexandria database"}, "ground_state": {"method": "r²SCAN+rVV10", "program": "our DFT code", "energy_above_hull_meV_per_atom": 92, "magnetic_order": "none"}, "notes_on_the_results": {"notes": ["The remaining notes are on the crystal's structure and ground state.", "In r²SCAN+rVV10, a gap as narrow as this crystal's is often half the real one, or less."]}, "run_times": {"this_property": ["Our DFT code, r²SCAN+rVV10 single point with Bader charges (11 atoms, 336 k-points): 18 s on 4 vCPUs (Intel Xeon)."]}}